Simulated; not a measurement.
{"step": "vtms* → Si(CH3)2(CHCH2)* + CH3*", "abbreviations": {"vtms": "vinyltrimethylsilane, SiC5H12"}, "face": "Cu(111)", "about": "Part of a network of reactions for the thermal atomic layer deposition of Cu on itself. The slab was cut from the crystal at rev-vdW-DF2's lattice (a = 3.608 Å), and is 6.2 Å thick, with its lowest 50% of atoms held. In rev-vdW-DF2's tests of this slab with Cl, CO and an adatom, a finer k-mesh than the energies' moved an energy of adsorption by up to 0.02 eV (1.4%), a wider cell (where the site was the same) by 0.03 eV (2.2%), and more held layers by 0.04 eV (3.0%), where the percentages are of those energies' mean size.", "method": "Plane-wave PAW DFT in our DFT code. rev-vdW-DF2 made the structures and vibrations, from starts that learned potentials proposed, and r²SCAN+rVV10, optB88-vdW and RPBE are single points on those structures. optB88-vdW is close kin to rev-vdW-DF2, so their agreement shows little, and RPBE has no dispersion, so it binds large fragments too weakly. A star marks what is adsorbed. Each fragment is alone in its cell on a clean face, where a film that grows is crowded and rough. Energies are electronic, with no zero-point energy unless they say so. The slab is Cu64, with its lowest 32 atoms held, in a cell of 0.90 nm² by 25 Å, with a dipole correction. Its k-mesh is 2×2 shifted for structures and 4×4 shifted for energies, which are extrapolated from a Gaussian smearing of 0.2 eV. Each energy had a search for lower electronic states. rev-vdW-DF2's also tested for a magnet, and the other methods have spin only where it found one. Wavenumbers are with the slab held still, so by the reduced mass the stretch of a bond to one of its atoms is too low, by up to about half where that atom is much the lighter. Reactants and products are each at their lowest found, and apart, from runs that aren't among those timed here. For a metal complex that any cycle doses, a whole silane, H2, O2, O3 and N2O, that is only among the forms in which it lands from the gas. Free molecules and solids were relaxed in rev-vdW-DF2 too, in cells and meshes of their own, and each method has one cutoff for them and the slab. Atoms count as bonded within 1.22 times the sum of their covalent radii plus 0.1 Å, and hollows of different stacking aren't told apart.", "search": "The learned potential PET-MAD began 18 scans and 40 guesses with the bonds half made, and refined the lowest, which it also tried at 24 other places. Another learned potential climbed from 32 copies of the lowest tops. DFT tried 3 of the lowest paths, and a lower one may exist. Moves between sites and conformers are taken to be faster than the step. One calculator jumped between all these structures, which is the likely cause of any warning on its trajectory's energy.", "known_errors": ["Against 15 barriers of small molecules on Ru, Rh, Ir and NiAl, derived from measurements (three are those of functionals that match molecular beams, one of them RPBE), the mean absolute error was 0.41 eV (46% of the mean size) in rev-vdW-DF2, 0.50 (55%) in r²SCAN+rVV10, 0.35 (39%) in optB88-vdW and 0.16 (18%) in RPBE. On average rev-vdW-DF2 put the 7 from the gas 0.56 eV (77%) too low, the 5 splittings on the surface 0.29 eV (31%) too low and the 3 recombinations 0.28 eV (22%) too high. In rev-vdW-DF2, 29 differences between them of over 0.2 eV (0.87 on average) were 58% off, and 86% had the right sign. So rev-vdW-DF2 missed our pass mark (0.2 eV and 25%, with differences under 50% off and 85% right in sign). RPBE met it. Trends between faces are barely tested. No measured case had a halogen, a precursor or a large ligand, or was on Mo or a silicide.", "A random 162 steps were searched again on PET-MAD alone, about three times as hard and from another seed. In rev-vdW-DF2 its top was over 0.1 eV lower (about 14% of a typical barrier) in 24, and that much higher in 11. Only 10 of the lower ones were converged saddles that lead to the products, and those were at most 0.5 eV lower.", "As a test of the program alone, VASP made r²SCAN+rVV10 single points on the same structures for 1099 steps of smaller fragments without spin. Its barriers differed from our DFT code's by a mean 0.004 eV (0.6% of their mean size), and by at most 0.03."], "outcome": "The top is a saddle that was converged on DFT's forces, with a negative curvature along its mode. DFT relaxations from its two sides gave the structures before and after it. Those could stop at 0.05 eV/Å, so either may be a shelf and no true minimum.", "top_above_the_reactants_eV": {"rev-vdW-DF2": 1.42, "r²SCAN+rVV10": 1.32, "optB88-vdW": 1.54, "RPBE": 1.84, "range": "0.52 eV, 34% of their mean size (0.22 eV without RPBE)"}, "top_above_the_free_molecule_eV": {"rev-vdW-DF2": 0.82, "r²SCAN+rVV10": 0.41, "optB88-vdW": 0.88, "RPBE": 2.46, "range": "2.05 eV, 179% of their mean size (0.47 eV without RPBE)", "signs": "agree"}, "reaction_energy_eV": {"rev-vdW-DF2": 0.35, "r²SCAN+rVV10": 0.13, "optB88-vdW": 0.47, "RPBE": 0.72, "range": "0.59 eV, 141% of their mean size (0.34 eV without RPBE)", "signs": "agree"}, "rates": {"about": "By transition-state theory, at kT/h over the highest in free energy of the top and the two sides, with no tunnelling, diffusion or count of equivalent paths. Where two fragments meet, a constant is per site, and is to be multiplied by both coverages. The adsorbate's atoms vibrate harmonically on a rigid slab, with imaginary modes and those under 50 cm⁻¹ raised to that, which understates the entropy of what is loosely bound.", "°C": [200, 300, 400], "forward": {"rev-vdW-DF2_zero_point_change_to_the_top_eV": -0.03, "rev-vdW-DF2_prefactor_over_the_top_at_300_°C_per_s": "7.5e+11", "log10_rate_constant_per_s": {"rev-vdW-DF2": [-2.9, -0.3, 1.5], "r²SCAN+rVV10": [-1.9, 0.6, 2.3], "optB88-vdW": [-4.2, -1.4, 0.6], "RPBE": [-7.4, -4.0, -1.7], "range": [5.5, 4.6, 4.0], "range_without_RPBE": [2.3, 2.0, 1.7]}}, "backward": {"rev-vdW-DF2_zero_point_change_to_the_top_eV": 0.02, "rev-vdW-DF2_prefactor_over_the_top_at_300_°C_per_s": "1.4e+12", "log10_rate_constant_per_s": {"rev-vdW-DF2": [0.6, 2.6, 4.0], "r²SCAN+rVV10": [-0.7, 1.6, 3.1], "optB88-vdW": [0.6, 2.6, 4.0], "RPBE": [0.0, 2.1, 3.6], "range": [1.3, 1.0, 0.9], "range_without_RPBE": [1.3, 1.0, 0.9]}}, "from_the_gas": {"about": "Of an ideal gas that is trapped at every collision, and then either leaves or takes this step, on 15 sites a nm².", "collisions_per_site_and_s_at_10_Pa": [8100.0, 7300.0, 6800.0], "log10_chance_per_collision": {"rev-vdW-DF2": [-14.4, -12.8, -11.6], "r²SCAN+rVV10": [-10.0, -9.2, -8.5], "optB88-vdW": [-14.9, -13.2, -12.0], "RPBE": [-31.8, -27.1, -23.8], "range": [21.8, 17.9, 15.3], "range_without_RPBE": [4.9, 4.0, 3.5]}}}, "in_rev-vdW-DF2": {"apart": {"vtms*": "C to 1 Cu (×2)", "Si(CH3)2(CHCH2)*": "C to 1 Cu (×2); Si to 2 Cu", "CH3*": "C to 3 Cu"}, "along_the_path": {"before": {"eV_against_the_top_on_the_structures_mesh": -1.38, "parting_Si6–C11_Å": 1.88, "bonded": "C to 1 Cu (×2)"}, "top": {"eV_against_the_top_on_the_structures_mesh": 0.0, "parting_Si6–C11_Å": 2.25, "bonded": "C to 1 Cu (×2); C to 2 Cu; Si to 2 Cu"}, "after": {"eV_against_the_top_on_the_structures_mesh": -0.99, "parting_Si6–C11_Å": 4.19, "bonded": "C to 1 Cu; Si to 3 Cu; C to 3 Cu"}}, "at_the_top": {"bonds_to_the_slab_Å": {"C1–Cu(s)": [2.11], "C4–Cu(s)": [2.24, 2.34], "Si6–Cu(s)": [2.48, 2.61], "C11–Cu(s)": [2.17]}, "own_bonds_Å": {"C1–C4": 1.4, "C4–Si6": 1.98, "Si6–C7": 1.9, "Si6–C11": 2.25, "Si6–C15": 1.9}, "bader_charge_e": -0.15, "bader_charges_e": {"C1": -0.14, "C4": -0.69, "Si6": 2.27, "C7": -0.68, "C11": -0.43, "C15": -0.69}, "work_function_eV": {"clean": 5.02, "with_it": 4.03}, "d_band_centre_of_the_bonded_atoms_when_clean_eV": -2.44, "largest_move_of_a_slab_atom_Å": 0.36, "wavenumbers_cm-1": "177i 35 68 71 81 104 144 156 184 200 224 276 300 322 334 369 379 457 589 592 623 650 674 737 791 798 821 846 898 971 1146 1189 1233 1238 1248 1368 1377 1397 1404 1410 1415 1444 2885 2926 2927 2929 2974 2993 2996 2996 3012 3029 3030 3098", "structure_Å": "C1 0.00 0.00 2.21; H2 0.39 -1.00 2.42; H3 0.63 0.82 2.55; C4 -1.36 0.22 1.97; H5 -1.68 1.27 2.12; Si6 -2.76 -1.12 2.38; C7 -3.73 0.07 3.50; H8 -3.07 0.40 4.32; H9 -4.03 0.96 2.93; H10 -4.64 -0.36 3.94; C11 -4.51 -2.54 2.35; H12 -5.53 -2.12 2.25; H13 -4.25 -2.47 3.42; H14 -4.51 -3.62 2.13; C15 -1.68 -2.38 3.31; H16 -0.86 -2.75 2.68; H17 -1.24 -1.89 4.20; H18 -2.25 -3.26 3.64; Cu(s) 0.03 0.07 0.10; Cu(s) -2.51 0.03 0.06; Cu(s) -3.77 -2.12 0.35"}}, "notes": ["vtms* is taken as it lands from the gas, with no full bond from its Si to the slab. A form with one may be much lower, and may be the one in which it lands on another face.", "In RPBE the reactant lies above the free molecule at this structure, so that method's rates here mean little."], "run_times": ["a search for a fragment's poses with the learned potential PET-MAD (82 atoms): 1,053 s on 16 vCPUs (Intel Xeon).", "a search for a step's saddles with the learned potential PET-MAD (82 atoms): 2,294 s on 16 vCPUs (AMD EPYC).", "rev-vdW-DF2 search for a saddle and its ends in our DFT code, with the learned potential PET-MAD choosing the steps, 2 runs (82 atoms): 1,393 to 1,551 s each on 16 vCPUs (AMD EPYC, Intel Xeon).", "rev-vdW-DF2 relaxation of a slab in our DFT code (64 atoms): 33 s on 16 vCPUs (AMD EPYC).", "rev-vdW-DF2 single point on a slab in our DFT code, with a search for lower electronic states, 3 runs (64 to 82 atoms): 22 to 565 s each on 16 vCPUs (AMD EPYC, Intel Xeon).", "r²SCAN+rVV10 single point on a slab in our DFT code, with a search for lower electronic states, 2 runs (64 to 82 atoms): 210 to 1,017 s each on 16 vCPUs (AMD EPYC, Intel Xeon).", "optB88-vdW single point on a slab in our DFT code, with a search for lower electronic states, 2 runs (64 to 82 atoms): 73 to 262 s each on 16 vCPUs (Intel Xeon).", "RPBE single point on a slab in our DFT code, with a search for lower electronic states, 2 runs (64 to 82 atoms): 50 to 94 s each on 16 vCPUs (AMD EPYC).", "searches for saddles and their ends with a learned potential, and not DFT (82 atoms): 29 s on one shared H100.", "rev-vdW-DF2 force constants of an adsorbate by finite differences in our DFT code, 3 runs (82 atoms): 759 to 1,888 s each on 16 vCPUs (Intel Xeon)."]}